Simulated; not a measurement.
{"formula": "CrAu12Zn3", "space_group": "P4/mmm", "property": "Mössbauer parameters", "of": {"nucleus": "197Au"}, "method": {"name": "r²SCAN", "program": "dft", "known_error": "Those of linear gold(I) were 11 to 38% too small, and those of square-planar gold(III) up to 1.9 mm/s off, most of all where the measured one is near zero. These runs use the DFT code's usual PAW data, as the ground state did."}, "notes": ["The hyperfine field rests on the calculated magnetic order, leaves out its orbital and dipolar parts, which can be as large, and isn't given as a value. It has hardly been tested at this nucleus, and may be several times off.", "Spin–orbit coupling is left out, which can move the gradients at and beside Au. In our tests it moved some heavy elements' by next to nothing, and Bi's in Bi₂Se₃ by over half.", "The gradients are those of the magnetic state, whose order, uneven filling of the orbitals or slight distortion can give a site a gradient or an asymmetry that the structure's symmetry forbids.", "The remaining notes are on the crystal's structure and ground state.", "r²SCAN puts the magnetic metals Cr, Fe and Co too low in energy beside many of their compounds, so one that has been made can seem unstable, most of all where that element is among its competing phases.", "r²SCAN can give a metal moments that are too large, or that the real one lacks, and can choose the wrong order."], "caution": "Some of these results are doubtful; see the notes after them.", "structure": {"cell": {"a": 4.06, "c": 16.272}, "sites": [["Cr", "1a", 0, 0, 0], ["Au", "1c", 0.5, 0.5, 0], ["Au", "1d", 0.5, 0.5, 0.5], ["Au", "2h", 0.5, 0.5, 0.2515], ["Au", "4i", 0, 0.5, 0.1266], ["Au", "4i", 0, 0.5, 0.3756], ["Zn", "1b", 0, 0, 0.5], ["Zn", "2g", 0, 0, 0.25]], "relaxed_in": "r²SCAN", "starting_structure": "a calculated one from the Alexandria database"}, "values": {"sites": {"Au1": {"isomer_shift_mm_per_s": null, "quadrupole_splitting_mm_per_s": -0.34, "Vzz_1e21_V_per_m2": -3.23, "asymmetry": 0, "Vzz_axis": "along c", "contact_hyperfine_field_T": null}, "Au2": {"isomer_shift_mm_per_s": null, "quadrupole_splitting_mm_per_s": -1.0, "Vzz_1e21_V_per_m2": -9.43, "asymmetry": 0, "Vzz_axis": "along c", "contact_hyperfine_field_T": null}, "Au3": {"isomer_shift_mm_per_s": null, "quadrupole_splitting_mm_per_s": -0.96, "Vzz_1e21_V_per_m2": -9.03, "asymmetry": 0, "Vzz_axis": "along c", "contact_hyperfine_field_T": null}, "Au4": {"isomer_shift_mm_per_s": null, "quadrupole_splitting_mm_per_s": -0.61, "Vzz_1e21_V_per_m2": -5.74, "asymmetry": 0.11, "Vzz_axis": "at right angles to c", "contact_hyperfine_field_T": null}, "Au5": {"isomer_shift_mm_per_s": null, "quadrupole_splitting_mm_per_s": -0.95, "Vzz_1e21_V_per_m2": -8.97, "asymmetry": 0.0, "Vzz_axis": "at right angles to c", "contact_hyperfine_field_T": null}}}, "ground_state": {"method": "r²SCAN", "program": "dft", "energy_above_hull_meV_per_atom": 31, "magnetic_order": "ferromagnetic", "kind_of_order_is_decided_in_this_method": false}, "notes_on_the_results": {"notes": ["The parameters are for atoms at rest. Velocities are for the γ ray of 77.3 keV. The splitting has the sign of eQVzz, for the ground level's tabulated quadrupole moment Q of +547 mb (Stone, IAEA, INDC(NDS)-0833, 2021). A site's number counts its element's sites in the structure's order.", "At Au1 the isomer shift comes out as +0.92 mm/s.", "At Au1 the calculation gives a contact hyperfine field of −72.6 T, counted as positive along the crystal's net spin moment.", "At Au2 the isomer shift comes out as +0.11 mm/s.", "At Au2 the calculation gives a contact hyperfine field of −6.5 T, counted as positive along the crystal's net spin moment.", "At Au3 the isomer shift comes out as +0.24 mm/s.", "At Au3 the calculation gives a contact hyperfine field of +1.4 T, counted as positive along the crystal's net spin moment.", "At Au4 the isomer shift comes out as +0.60 mm/s.", "At Au4, a coarser mesh of k-points changes the quadrupole splitting by 0.04 mm/s.", "At Au4 the calculation gives a contact hyperfine field of −31.8 T, counted as positive along the crystal's net spin moment.", "At Au5 the isomer shift comes out as +0.17 mm/s.", "At Au5 the calculation gives a contact hyperfine field of +2.3 T, counted as positive along the crystal's net spin moment.", "By Löwdin's projections in the DFT code, Au2's d orbitals hold 9.78 electrons, and dxy + dx²−y² − (dxz + dyz)/2 − dz² is +0.01, with z along the axis of Vzz; Au3's d orbitals hold 9.78 electrons, and dxy + dx²−y² − (dxz + dyz)/2 − dz² is +0.01, with z along the axis of Vzz; Au5's d orbitals hold 9.78 electrons, and dxy + dx²−y² − (dxz + dyz)/2 − dz² is +0.01, with z along the axis of Vzz. These counts move charge from anions to cations, so they compare only between sites with like neighbours, and to about 0.03 electron. A positive imbalance makes Vzz more positive, but uneven p orbitals, which aren't counted, often outweigh it.", "The isomer shift is against a source in Pt, from the density at the nucleus by a straight line that is fitted to the measured shifts of 12 sites. It misses those by nearly a fifth of their range, so the shift isn't given as a value.", "The remaining notes are on the crystal's structure and ground state.", "The magnetic order is undecided, since the lowest states are too close to rank with confidence."]}, "run_times": {"this_property": ["r²SCAN single point with electric field gradients (16 atoms, 676 k-points, spin-polarised): 46 s on 16 vCPUs (AMD EPYC).", "r²SCAN single point with electric field gradients on a coarser k-mesh as a check (16 atoms, 324 k-points, spin-polarised): 1.7 min on 4 vCPUs (Intel Xeon).", "r²SCAN single point (16 atoms, 1,024 k-points, spin-polarised): 2.6 min on 16 vCPUs (Intel Xeon).", "Together these used 60 vCPU-minutes."]}}